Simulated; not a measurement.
{"formula": "AlCr3VS8", "space_group": "R3m", "property": "lattice thermal conductivity", "of": {"temperature_K": 600}, "method": {"name": "the phonons' Boltzmann equation with three-phonon, four-phonon and isotope scattering but none by spins, and wave-like tunnelling between branches, on forces from r²SCAN", "program": "The DFT code, phono3py 4.13 and FourPhonon 1.3, with our own scripts for the force constants", "known_error": "In our test of r²SCAN near 300 K on 44 crystals that are bonded in three dimensions, it lay typically 13% above single crystals' measured values and 50% above polycrystals', and one in ten was off by a factor of 2. None of those was a metal or a magnet, or held hydrogen."}, "notes": ["The crystal is taken as perfectly ordered, and any mixing of its elements on one kind of site, as in a solid solution, would usually lower the conductivity, and greatly if their masses differ widely.", "The conductivity is a mean over directions, for the perfect lattice as it is at 0 K, whether or not that survives to this temperature.", "The force constants were fitted to the forces in 54 randomly displaced supercells, with Born charges found by perturbation theory with PBEsol+U, on the crystal as relaxed in that, with a U of 2.8 eV on Cr and 2.4 eV on V.", "The strongest bonds set the cubic forces' share, which says little of a loosely held atom.", "The carriers' medians are weighted by the heat that each mode carries, and that of the free path needn't be the product of the other two. These medians follow whichever modes still carry the heat, so more scattering can raise them.", "Branches are counted from the lowest at each wavevector.", "The phonons' mesh has 729 wavevectors, and a listed mode's share of the heat is that of all its equivalent wavevectors together. The modes nearest Γ also stand for the longer waves that the mesh misses, so their shares, and those of the lowest frequencies, depend on the mesh.", "Tunnelling between branches is in the conductivity, and is left out of the shares of the heat and of the medians.", "An element's sites are numbered in the order in which the structure lists them.", "The heat capacity and the diffusivity too are the vibrations' alone.", "Wavevectors q are in the reciprocal axes of the conventional cell.", "The remaining notes are on the crystal's structure and ground state.", "r²SCAN can choose the wrong magnetic order, or give one to a crystal that really has none."], "caution": "The crystal's structure or ground state is in some doubt; see the notes after the results.", "structure": {"cell": {"a": 6.978, "c": 16.875}, "sites": [["Al", "3a", 0, 0, 0], ["Cr", "9b", 0.1568, 0.8432, 0.4587], ["V", "3a", 0, 0, 0.6041], ["S", "3a", 0, 0, 0.3776], ["S", "3a", 0, 0, 0.8659], ["S", "9b", 0.1547, 0.8453, 0.7087], ["S", "9b", 0.1701, 0.8299, 0.2054]], "relaxed_in": "r²SCAN", "starting_structure": "a calculated one, made by putting other elements into a structure from the Materials Project or the Crystallography Open Database and relaxing it with the learned potential PET-OMat"}, "values": {"conductivity_W_per_m_K": 3.9, "conductivity_by_axis_W_per_m_K": {"a": 4.1, "b": 4.1, "c": 3.5}, "isotopically_pure_conductivity_W_per_m_K": 3.9, "conductivity_in_100_nm_grains_W_per_m_K": 2.6, "conductivity_by_axis_within_one_100_nm_grain_W_per_m_K": {"a": 2.6, "b": 2.6, "c": 2.5}, "frequency_below_which_heat_is_carried_in_100_nm_grains_cm-1": {"50%": 70, "90%": 151}, "percent_of_heat_by_the_lowest_three_branches_in_100_nm_grains": 86, "lattice_thermal_diffusivity_mm2_per_s": 1.8, "isochoric_heat_capacity_MJ_per_m3_K": 2.19, "heat_carriers": {"median_free_path_nm": 38, "median_speed_km_per_s": 3.3, "median_lifetime_ps": 10, "percent_of_heat_capacity_that_carries_half_the_heat": 0.59}, "frequency_below_which_heat_is_carried_cm-1": {"50%": 55, "90%": 110}, "percent_of_heat_by_frequency_cm-1": {"0 to 40": 31, "40 to 60": 22, "60 to 80": 22, "80 to 100": 13, "100 to 120": 4, "120 to 140": 2, "140 to 160": 1, "160 to 180": 1, "over 180": 5}, "percent_of_heat_by_branch": {"1": 27, "2": 38, "3": 27, "4": 1, "5": 1, "6": 1, "7 to 39": 7}, "modes_that_carry_the_most_heat": [{"branch": 3, "at": "q = (1/9, 0, 0)", "equivalent_wavevectors": 6, "frequency_cm-1": 37, "speed_km_per_s": 6.0, "lifetime_ps": 35, "percent_of_heat": 8.3}, {"branch": 2, "at": "q = (1/9, 0, 0)", "equivalent_wavevectors": 6, "frequency_cm-1": 21, "speed_km_per_s": 3.4, "lifetime_ps": 70, "percent_of_heat": 5.5}, {"branch": 1, "at": "q = (1/9, 0, 0)", "equivalent_wavevectors": 6, "frequency_cm-1": 20, "speed_km_per_s": 3.5, "lifetime_ps": 40, "percent_of_heat": 3.1}, {"branch": 1, "at": "q = (0, 1/9, 1/3)", "equivalent_wavevectors": 6, "frequency_cm-1": 33, "speed_km_per_s": 3.6, "lifetime_ps": 38, "percent_of_heat": 3.1}, {"branch": 2, "at": "q = (1/9, 0, 1/3)", "equivalent_wavevectors": 6, "frequency_cm-1": 33, "speed_km_per_s": 3.6, "lifetime_ps": 35, "percent_of_heat": 2.8}, {"branch": 2, "at": "q = (0, 1/9, 1/3)", "equivalent_wavevectors": 6, "frequency_cm-1": 33, "speed_km_per_s": 3.5, "lifetime_ps": 34, "percent_of_heat": 2.6}, {"branch": 2, "at": "q = (1/9, 1/9, 1/3)", "equivalent_wavevectors": 12, "frequency_cm-1": 44, "speed_km_per_s": 3.4, "lifetime_ps": 19, "percent_of_heat": 2.1}, {"branch": 3, "at": "q = (1/9, 0, 1/3)", "equivalent_wavevectors": 6, "frequency_cm-1": 54, "speed_km_per_s": 5.7, "lifetime_ps": 10, "percent_of_heat": 2.0}], "heat_capacity_weighted_anharmonic_linewidth_percent_of_frequency": 2.0, "cubic_forces_at_classical_thermal_displacements_percent_of_harmonic": 25, "four_phonon_percent_of_heat_carrying_phonons_scattering": 6, "tunnelling_percent_of_conductivity": 6}, "ground_state": {"method": "r²SCAN", "program": "dft", "energy_above_hull_meV_per_atom": 6, "magnetic_order": "antiferromagnetic"}, "notes_on_the_results": {"notes": ["The forces are those of the antiferromagnetic state that was calculated, at 0 K. Its spins then have less symmetry than the crystal, so the fit averages the force constants over their domains, and misses the harmonic forces by 6.1%. Heat that the spins carry is left out, and so is their scattering of phonons. That scattering would lower the lattice's part, above all where the spins are disordered. In our test at 300 K, MnF₂, MnO and MnTe, and NiO and Fe₂O₃ with a U, came out at 0.7 to 1.4 times their measured conductivities, but Cr₂O₃ at 3.4 times.", "The conductivity would be 6% higher without four-phonon scattering, and unchanged in the relaxation-time approximation.", "Our own correction for the longest sound waves, which phono3py's mesh samples poorly, gives 14% of the conductivity.", "The grains' walls are taken to scatter every phonon. The conductivity in grains includes 0.23 W/(m K) of tunnelling, which was calculated again with the walls' scattering added to the modes' widths. The values by axis within one grain include tunnelling.", "Tunnelling isn't calculated again for the mean values without four-phonon scattering and with one isotope of each element, but is held at 0.23 W/(m K).", "By the fitted force constants, the lowest optical mode at Γ is 130 cm⁻¹, moving the atoms mostly perpendicular to c, with 56% of its kinetic energy on Cr and 44% on S (32% on S4 and 12% on S3); and the lowest mode of the waves that double the cell, at q = (0, 0, 3/2), is 72 cm⁻¹, moving the atoms mostly perpendicular to c, with 49% of its kinetic energy on S (17% on S4 and 14% on S3) and 47% on Cr. A mode can be low because its atoms are heavy, so these shares needn't show which atom is held most loosely.", "A separate calculation of its harmonic spectrum, by frozen waves, found no imaginary mode at its own wavevectors.", "The remaining notes are on the crystal's structure and ground state.", "In its magnetic order, a distortion strains the crystal by up to 0.5% and shifts atoms by up to 0.03 Å, which is averaged out in the structure that is given.", "Without a U, the gap in r²SCAN of a compound with moments on an open d shell can be several times too narrow."]}, "run_times": {"this_property": ["Drawing of randomly displaced supercells: 2 s on 4 vCPUs (AMD EPYC).", "r²SCAN single point, 58 runs (spin-polarised): from 56 s (78 atoms, 6 k-points) to 6.8 min (104 atoms, 2×2×2 k-mesh) on 16 vCPUs (AMD EPYC), summing to 2.3 h.", "PBEsol+U single point, 2 runs (26 atoms, 24 k-points, spin-polarised): 24 to 29 s each on 4 vCPUs (AMD EPYC).", "PBEsol+U single point, 2 runs (26 atoms, spin-polarised): 28 s (120 k-points) and 36 s (96 k-points) on 16 vCPUs (AMD EPYC).", "PBEsol+U search for the lowest filling of the orbitals (26 atoms, 9 k-points, spin-polarised, light settings): 2.0 min on 4 vCPUs (AMD EPYC).", "PBEsol+U relaxation (26 atoms, 50 k-points, spin-polarised, 7 steps): 33 s on 16 vCPUs (AMD EPYC).", "PBEsol+U single point with band energies, 2 runs (26 atoms, 96 k-points, spin-polarised): 35 s (bands at 5 k-points) and 60 s (bands at 78 k-points) on 16 vCPUs (AMD EPYC).", "PBEsol+U DFPT permittivity and Born charges with their ground state (26 atoms, 96 k-points, further k-points of its own for the field's response, spin-polarised): 7.3 min on 16 vCPUs (AMD EPYC).", "phono3py and FourPhonon, phonon Boltzmann transport with three-phonon scattering and randomly sampled four-phonon processes, after a fit of force constants to given forces (13 atoms, 729 three-phonon q-points): 5.0 min on 16 vCPUs (AMD EPYC).", "Together these used 41 vCPU-hours."]}}